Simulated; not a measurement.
{"formula": "CdBeS2", "space_group": "P-4m2", "property": "orbital make-up of the electronic states", "method": {"name": "r²SCAN, with Löwdin's projections of the states", "program": "our DFT code", "known_error": "In our tests on 61 crystals, our DFT code and VASP agreed within 0.05 eV on a centre and 1 point on a share nine times in ten, but another choice of orbitals often changes a share by 10 to 60% of itself, and typically moves a centre by 0.1 eV, or by 0.3 for an early metal's d and 0.7 for a metal's p."}, "notes": ["Our DFT code projects the states on free atoms' orbitals, made orthogonal by Löwdin's method, and our own script averages over energy, so counts and shares are approximate.", "A shell's centre is the mean energy of the middle 80% of its filled states, over all its element's atoms, and its marks are the means around their 10% and 90% points. Its count includes its share of the bonds, so a formally empty shell has one too.", "In our tests against measurement (in arXiv:1505.05245 and arXiv:2007.11150), r²SCAN put the d states of Zn and Cd 1.6 to 3.2 eV too high.", "Energies are from the valence-band top, and states are counted down to −17 eV. A shell may have gaps between its marks, so its centre is a mean and needn't be a level. Weight in a distant band can pull a mark far out, and the centre too.", "The shares of the highest filled and the lowest empty state are means over any states that are degenerate with them. Those within 0.3 eV can differ, since a flatter band nearby can outweigh that state.", "The remaining notes are on the crystal's structure and ground state.", "The gap in r²SCAN is typically 20 to 30% too narrow, by our tests."], "caution": "Some of these results are doubtful; see the notes after them.", "values": {"filled_shells": {"Cd 4d": {"electrons_per_atom": 10.0, "centre_eV": -7.89, "lower_mark_eV": -8.1, "upper_mark_eV": -7.3}, "S 3p": {"electrons_per_atom": 4.9, "centre_eV": -2.6, "lower_mark_eV": -5.1, "upper_mark_eV": -0.7}}, "shares_within_0.3_eV_of_the_valence_band_top_percent": {"S 3p": 93, "Cd 4d": 4, "the rest": 3}, "shares_within_0.3_eV_of_the_conduction_band_bottom_percent": {"S 3p": 12, "the rest": 87}, "shares_of_the_highest_filled_state_percent": {"S 3p": 94, "Cd 4d": 5, "the rest": 1}, "shares_of_the_lowest_empty_state_percent": {"S 3p": 8, "the rest": 92}}, "structure": {"cell": {"a": 3.709, "c": 5.618}, "sites": [["Cd", "1a", 0, 0, 0], ["Be", "1c", 0.5, 0.5, 0.5], ["S", "2g", 0, 0.5, 0.3013]], "relaxed_in": "r²SCAN", "starting_structure": "a calculated one from the Open Quantum Materials Database"}, "ground_state": {"method": "r²SCAN", "program": "our DFT code", "energy_above_hull_meV_per_atom": 95, "magnetic_order": "none"}, "notes_on_the_results": {"notes": ["The rest of the states lies in shells that aren't named, such as most elements' outer s, or in no orbital, as between the atoms. At the conduction-band bottom it is so large that the named shells are a poor description. Most metals' empty p shells aren't projected on, so their neighbours' counts and shares take in part of that weight."]}, "run_times": {"this_property": ["Our DFT code, r²SCAN single point with density of states (4 atoms, 245 k-points, 2,250-point k-mesh for the density of states): 13 s on 4 vCPUs (AMD EPYC)."]}}